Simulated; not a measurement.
{"formula": "Sr3Sn2N2", "space_group": "I4/mmm", "property": "relaxed structure and formation energy", "method": {"name": "r²SCAN", "program": "dft", "known_error": "On compounds other than oxides and halides in our tests, it missed measured formation enthalpies by 0.06 eV per atom and volumes by 1.6% on average. Its competing phases and elements may have used any of our builds. Put on one zero, their energies agreed within 0.13 meV per atom in nine of ten, but about one magnetic run in fifty ended in another state."}, "notes": ["A learned potential took the relaxation's first steps, and DFT finished it. No distortion of lower symmetry was looked for, except any that an order of spins or orbitals brings, so the crystal may be unstable against one.", "The values with spin–orbit coupling rest on a further run, with no atom moved. All the others leave it out.", "The hull is built from a list of measured and predicted phases of these elements, in the same method. Most of those were relaxed by a learned potential and then loosely by DFT, which in a few left the potential's cell as it was.", "The states at the Fermi level are averaged over about 0.1 eV.", "A label such as Sr1 counts that element's sites, in the structure's order.", "The formation energy is relative to fcc Sr (ferromagnetic in r²SCAN, unlike the real metal; the moments lower that metal by about 8 meV per Sr atom), grey Sn and N₂ molecules."], "structure": {"cell": {"a": 3.867, "c": 22.239}, "sites": [["Sr", "2a", 0, 0, 0], ["Sr", "4e", 0, 0, 0.1953], ["Sn", "4e", 0, 0, 0.4017], ["N", "4e", 0, 0, 0.3095]], "relaxed_in": "r²SCAN", "before_relaxation": {"source": "a calculated one, made by putting other elements into a structure from the Materials Project or the Crystallography Open Database and relaxing it with the learned potential PET-OMat", "space_group": "I4/mmm", "cell": {"a": 3.904, "c": 22.234}, "sites": [["Sr", "2a", 0, 0, 0], ["Sr", "4e", 0, 0, 0.1953], ["Sn", "4e", 0, 0, 0.4029], ["N", "4e", 0, 0, 0.31]]}}, "values": {"formation_energy_eV_per_atom": -0.708, "energy_above_hull_meV_per_atom": 28, "cohesive_energy_eV_per_atom": 3.78, "band_gap_eV": 0.0, "states_at_fermi_level_per_eV_per_atom": 0.32, "unenhanced_sommerfeld_coefficient_mJ_per_K2_per_mol_of_atoms": 0.76, "density_g_per_cm3": 5.28, "volume_Å3_per_atom": 23.75, "magnetic_order": "none", "formation_energy_with_spin_orbit_eV_per_atom": -0.708, "band_gap_with_spin_orbit_eV": 0.0, "states_at_fermi_level_with_spin_orbit_per_eV_per_atom": 0.32, "dimensions_of_bonding": 3, "is_polar": false, "nearest_neighbours_Å": {"Sn–N": 2.05, "Sr–N": 2.54, "Sr–Sn": 3.48}, "neighbours": {"Sr1": "8 Sn at 3.50 Å and 4 Sr at 3.87 Å", "Sr2": "5 N (1 at 2.54 and 4 at 2.74 Å) and 4 Sn at 3.48 Å [SrN₅ square pyramid]", "Sn": "1 N at 2.05 Å and 8 Sr (4 at 3.48 and 4 at 3.50 Å)", "N": "1 Sn at 2.05 Å and 5 Sr (1 at 2.54 and 4 at 2.74 Å) [NSnSr₅ octahedron]"}, "shortest_distances_of_other_pairs_Å": {"Sr–Sr": 3.66, "Sn–Sn": 3.87}, "lowest_mixture_of_other_formulas": [{"formula": "Sr2SnN2", "space_group": "P4_2/mbc", "share_of_atoms": 0.714, "formation_energy_eV_per_atom": -0.712, "structure_is_by_analogy": true}, {"formula": "SrSn", "space_group": "Cmcm", "share_of_atoms": 0.286, "formation_energy_eV_per_atom": -0.795, "structure_is_from": "the Materials Project"}], "energy_above_that_mixture_meV_per_atom": 28}, "notes_on_the_results": {"notes": ["Through its 5 N, Sr2 shares edges with 8 Sr, and corners with 4 Sr (Sr–N–Sr 176°). That count leaves out Sn.", "Another structure of this formula, one built by analogy with a form of Sr₃Ge₂N₂, in space group P2_1/m, lies 3 meV per atom below the crystal, which counts as a tie, and its volume is about 6% larger.", "No moments survive from a start with parallel spins."]}, "run_times": {"relaxation_and_ground_state": ["r²SCAN single point, 4 runs (7 atoms): from 7 s (243 k-points, light settings) to 14 s (675 k-points) on 4 vCPUs (AMD EPYC), summing to 38 s.", "r²SCAN relaxation (7 atoms, 256 k-points, 5 steps): 13 s on 4 vCPUs (AMD EPYC).", "r²SCAN single point with band energies (7 atoms, 256 k-points, bands at 119 k-points): 17 s on 4 vCPUs (AMD EPYC).", "r²SCAN single point with density of states (7 atoms, 144 k-points, 1,152-point k-mesh for the density of states): 12 s on 4 vCPUs (AMD EPYC).", "r²SCAN+SOC single point with density of states (7 atoms, 144 k-points, 1,152-point k-mesh for the density of states): 18 s on 16 vCPUs (AMD EPYC).", "Together these used 10 vCPU-minutes."]}}